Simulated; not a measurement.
{"formula": "GaAlSb2", "space_group": "R3m", "property": "point defect", "of": {"defect": "Sb on Ga's site"}, "method": {"name": "DD-RSH-CAM supercell at one k-point, with the atoms held where r²SCAN+rVV10 left them after a search in PBEsol, and corrected for its size", "program": "Our DFT code for the hybrid's energies, with VASP 6.6.1 for the search and the defect's orbitals, our DFT code for the band gap and the permittivities, and pydefect 0.10.1 for the correction", "known_error": "This sort of defect wasn't checked systematically, but donors' levels deeper than 0.1 eV were 0.4 eV from measured ones on average, and anion vacancies' 0.2 eV. Those checks against measurement, and any on this hybrid's levels in the notes, took its energies from VASP, and weren't repeated with our DFT code's, which are used here."}, "notes": ["Charges from +2 to 0 were calculated, in a supercell of 48 atoms whose images lie 11.5 Å apart. There, at one mean-value k-point, away from Γ, VASP relaxed nine defect structures with PBEsol, and then, with r²SCAN+rVV10, the best at each charge that the defect held. A relaxation stops, often at its first step in the second functional, once it is predicted to gain under 4 meV more in the first or 8 meV in the second, and that gain is counted. One that runs out of steps may have up to 50 meV left. The size correction (after Kumagai and Oba) uses a static permittivity of 13.6 to 13.8 by axis.", "Only the nearest neighbours are listed, so longer bonds may be left out.", "The remaining notes are on the crystal's structure and ground state.", "Without spin–orbit coupling, a narrow gap in r²SCAN+rVV10 of a compound of Sb, Te, Hg or Tl can be too wide as well as too narrow.", "With spin–orbit coupling a gap in r²SCAN+rVV10 is usually too narrow, so it needn't be nearer the real one than the gap without."], "caution": "Some of these results are doubtful; see the notes after them.", "structure": {"cell": {"a": 4.338, "c": 21.234}, "sites": [["Ga", "3a", 0, 0, 0], ["Al", "3a", 0, 0, 0.4997], ["Sb", "3a", 0, 0, 0.1246], ["Sb", "3a", 0, 0, 0.6253]], "relaxed_in": "r²SCAN+rVV10", "starting_structure": "a calculated one from the Materials Project"}, "values": {"host_band_gap_eV": 1.16, "stable_charges": [2, 1, 0], "further_charges_may_be_stable": true, "transition_levels": [{"charges": "+2/+1", "above_valence_band_eV": 0.53, "below_conduction_band_eV": 0.63}, {"charges": "+1/0", "above_valence_band_eV": 0.82, "below_conduction_band_eV": 0.34}]}, "ground_state": {"method": "r²SCAN+rVV10", "program": "our DFT code", "energy_above_hull_meV_per_atom": 3, "magnetic_order": "none"}, "notes_on_the_results": {"notes": ["VASP then ran DD-RSH-CAM on three of the defect's structures and on the perfect cell, with the atoms held. Those are the states that were stable in r²SCAN or might become so, and the hybrid hasn't tested any other charge. The valence-band top is the perfect cell's highest level, moved by r²SCAN's step from its k-point to the true top, and the gap of 1.2 eV is DD-RSH-CAM's by our DFT code. These values leave out spin–orbit coupling, which narrows the ground state's gap by 0.21 eV. DD-RSH-CAM's share of exact exchange falls from 100% at short range to 8% at long range, which is the inverse of the crystal's electronic permittivity, and is half way between at 0.4 Å. Our DFT code then ran each of VASP's DD-RSH-CAM supercells again, with its own PAW files, starting from VASP's spins, and sought no other spin. The hybrid's energies and forces, the potentials for its size corrections and the perfect cell's levels are all our DFT code's. VASP's runs give only the shapes and heights of the defect's orbitals, which decide whether a state counts, and the atoms' shares of the spin.", "As the Fermi level rises through the gap, the defect's charge goes from +2 to +1, then 0. (+2/+1) lies 0.53 eV above the valence-band top and 0.63 eV below the conduction-band bottom. (+1/0) lies 0.82 eV above the valence-band top and 0.34 eV below the conduction-band bottom. No negative state was found to be stable in the gap.", "Counting from the valence-band top, the study from r²SCAN+rVV10's energies, in HSE06's gap of 1.0 eV, has (+2/+1) at 0.41 eV; (+1/0) at 0.75 eV. That puts (+2/+1) 0.64 eV and (+1/0) 0.30 eV below HSE06's conduction-band bottom.", "At a charge of +2, it has 4 Sb at 2.84 Å, where Ga had 4 Sb at 2.65 Å. At a charge of +1, with one unpaired electron and 81% of the atoms' spin on five Sb, it has 4 Sb at 2.88 to 2.92 Å, where Ga had 4 Sb at 2.65 Å. At a charge of 0, it has 4 Sb at 2.91 to 2.98 Å, where Ga had 4 Sb at 2.65 Å.", "No run was made at a negative charge, since the search stops where PBEsol shows no level of the defect's own for more electrons, so such a state isn't ruled out."]}, "run_times": {"this_property": ["Our DFT code, r²SCAN DFPT permittivity and Born charges with their ground state (4 atoms, 392 k-points, further k-points of its own for the field's response): 36 s on 16 vCPUs (AMD EPYC).", "Our DFT code, RPA@r²SCAN dielectric matrix at one q-point with its ground state (4 atoms, 4 k-points, 1,035 empty bands, 150 eV screening cutoff): 5 s on 16 vCPUs (AMD EPYC).", "Our DFT code, DD-RSH-CAM single point (4 atoms, 108 k-points): 10 s on 16 vCPUs (AMD EPYC).", "Our DFT code, DD-RSH-CAM's screened stand-in single point with band energies (4 atoms, 108 k-points, bands at 1 k-point): 23 s on 16 vCPUs (Intel Xeon).", "Our DFT code, r²SCAN single point, 2 runs (4 atoms): 5 s (108 k-points) and 8 s (392 k-points) on 4 vCPUs (AMD EPYC).", "Our DFT code, r²SCAN single point with band energies, 4 runs (4 atoms, 196 k-points): from 6 s (bands at 4 k-points) to 12 s (bands at 98 k-points) on 4 vCPUs, summing to 32 s.", "Our DFT code, HSE06 single point with band energies (4 atoms, 108 k-points, bands at 1 k-point): 20 s on 16 vCPUs (AMD EPYC).", "Our DFT code, r²SCAN DFPT Γ-point phonons, permittivity and Born charges with their ground state (4 atoms, 392 k-points, further k-points of its own for the field's response): 2.6 min on 4 vCPUs (Intel Xeon 6975P-C).", "pydefect, finite-size charge corrections, 10 runs: 2 to 5 s each on 4 vCPUs, summing to 24 s.", "Our DFT code, DD-RSH-CAM single point of a supercell, 4 runs (48 atoms, 1 k-point): from 2.9 min to 11 min (spin-polarised) on 4 vCPUs (Intel Xeon), summing to 26 min.", "Its runs, timed or not, include those on the perfect crystal, and the semilocal search for the defect's structures."]}}